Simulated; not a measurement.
{"step": "C2H5* → CH3* + CH2*", "face": "θ-CuAl₂(101)", "about": "Part of a network of reactions for the thermal atomic layer deposition of CuAl2 on itself. The slab was cut from the crystal at rev-vdW-DF2's lattice (a = 6.044, c = 4.870 Å), and is 6.3 Å thick, with its lowest 42% of atoms held and Al and Cu outermost. In rev-vdW-DF2 its surface energy is 20% above that of the lowest face that was tried, (001), at chemical potentials midway between those of the film's equilibria with its two neighbouring solids. In rev-vdW-DF2's tests of this slab with Cl, CO and an adatom, a finer k-mesh than the energies' moved an energy of adsorption by up to 0.03 eV (2.5%), a wider cell (where the site was the same) by 0.01 eV (1.1%), and more held layers by 0.11 eV (10.4%), where the percentages are of those energies' mean size. By rev-vdW-DF2's static energies this ending would take up more Al even at the film's Al-poor limit, so a lone fragment here binds to a face that would probably be partly covered. The film is taken to be this form of the crystal, though it may grow in another, or be amorphous.", "method": "Plane-wave PAW DFT in our DFT code. rev-vdW-DF2 made the structures and vibrations, from starts that learned potentials proposed, and r²SCAN+rVV10, optB88-vdW and RPBE are single points on those structures. optB88-vdW is close kin to rev-vdW-DF2, so their agreement shows little, and RPBE has no dispersion, so it binds large fragments too weakly. A star marks what is adsorbed. Each fragment is alone in its cell on a clean face, where a film that grows is crowded and rough. Energies are electronic, with no zero-point energy unless they say so. The slab is Al48Cu24, with its lowest 30 atoms held, in a cell of 1.41 nm² by 22.5 Å, with a dipole correction. Its k-mesh is 2×2 shifted for structures and 3×3 shifted for energies, which are extrapolated from a Gaussian smearing of 0.2 eV. Each energy had a search for lower electronic states. rev-vdW-DF2's also tested for a magnet, and the other methods have spin only where it found one. Wavenumbers are with the slab held still, so by the reduced mass the stretch of a bond to one of its atoms is too low, by up to about half where that atom is much the lighter. Reactants and products are each at their lowest found, and apart, from runs that aren't among those timed here. Atoms count as bonded within 1.22 times the sum of their covalent radii plus 0.1 Å, and hollows of different stacking aren't told apart.", "search": "The learned potential PET-MAD began 18 scans and 40 guesses with the bonds half made, and refined the lowest, which it also tried at 24 other places. Another learned potential climbed from 32 copies of the lowest tops. DFT tried 3 of the lowest paths, and a lower one may exist. Moves between sites and conformers are taken to be faster than the step. One calculator jumped between all these structures, which is the likely cause of any warning on its trajectory's energy.", "known_errors": ["Against 15 barriers of small molecules on Ru, Rh, Ir and NiAl, derived from measurements (three are those of functionals that match molecular beams, one of them RPBE), the mean absolute error was 0.41 eV (46% of the mean size) in rev-vdW-DF2, 0.50 (55%) in r²SCAN+rVV10, 0.35 (39%) in optB88-vdW and 0.16 (18%) in RPBE. On average rev-vdW-DF2 put the 7 from the gas 0.56 eV (77%) too low, the 5 splittings on the surface 0.29 eV (31%) too low and the 3 recombinations 0.28 eV (22%) too high. In rev-vdW-DF2, 29 differences between them of over 0.2 eV (0.87 on average) were 58% off, and 86% had the right sign. So rev-vdW-DF2 missed our pass mark (0.2 eV and 25%, with differences under 50% off and 85% right in sign). RPBE met it. Trends between faces are barely tested. No measured case had a halogen, a precursor or a large ligand, or was on Mo or a silicide.", "A random 162 steps were searched again on PET-MAD alone, about three times as hard and from another seed. In rev-vdW-DF2 its top was over 0.1 eV lower (about 14% of a typical barrier) in 24, and that much higher in 11. Only 10 of the lower ones were converged saddles that lead to the products, and those were at most 0.5 eV lower.", "As a test of the program alone, VASP made r²SCAN+rVV10 single points on the same structures for 1099 steps of smaller fragments without spin. Its barriers differed from our DFT code's by a mean 0.004 eV (0.6% of their mean size), and by at most 0.03."], "outcome": "The top is a saddle that was converged on DFT's forces, with a negative curvature along its mode. DFT relaxations from its two sides gave the structures before and after it. Those could stop at 0.05 eV/Å, so either may be a shelf and no true minimum.", "top_above_the_reactants_eV": {"rev-vdW-DF2": 1.98, "r²SCAN+rVV10": 2.06, "optB88-vdW": 1.99, "RPBE": 2.09, "range": "0.11 eV, 5% of their mean size (0.08 eV without RPBE)"}, "reaction_energy_eV": {"rev-vdW-DF2": 0.41, "r²SCAN+rVV10": 0.29, "optB88-vdW": 0.39, "RPBE": 0.54, "range": "0.25 eV, 61% of their mean size (0.12 eV without RPBE)", "signs": "agree"}, "rates": {"about": "By transition-state theory, at kT/h over the highest in free energy of the top and the two sides, with no tunnelling, diffusion or count of equivalent paths. Where two fragments meet, a constant is per site, and is to be multiplied by both coverages. The adsorbate's atoms vibrate harmonically on a rigid slab, with imaginary modes and those under 50 cm⁻¹ raised to that, which understates the entropy of what is loosely bound.", "°C": [200, 300, 400], "forward": {"rev-vdW-DF2_zero_point_change_to_the_top_eV": -0.14, "rev-vdW-DF2_prefactor_over_the_top_at_300_°C_per_s": "5.4e+12", "log10_rate_constant_per_s": {"rev-vdW-DF2": [-7.0, -3.5, -1.0], "r²SCAN+rVV10": [-7.9, -4.2, -1.6], "optB88-vdW": [-7.1, -3.6, -1.1], "RPBE": [-8.2, -4.4, -1.8], "range": [1.2, 0.9, 0.8], "range_without_RPBE": [0.9, 0.7, 0.6]}}, "backward": {"rev-vdW-DF2_zero_point_change_to_the_top_eV": 0.0, "rev-vdW-DF2_prefactor_over_the_top_at_300_°C_per_s": "7.8e+12", "log10_rate_constant_per_s": {"rev-vdW-DF2": [-3.9, -0.9, 1.1], "r²SCAN+rVV10": [-6.0, -2.7, -0.3], "optB88-vdW": [-4.2, -1.2, 0.9], "RPBE": [-3.6, -0.7, 1.3], "range": [2.4, 2.0, 1.6], "range_without_RPBE": [2.1, 1.8, 1.4]}}}, "in_rev-vdW-DF2": {"apart": {"C2H5*": "C to 1 Al", "CH2*": "C to 2 Al and 1 Cu", "CH3*": "C to 1 Al"}, "along_the_path": {"before": {"eV_against_the_top_on_the_structures_mesh": -1.99, "parting_C1–C4_Å": 1.53, "bonded": "C to 1 Al"}, "top": {"eV_against_the_top_on_the_structures_mesh": 0.0, "parting_C1–C4_Å": 2.4, "bonded": "C to 1 Al and 1 Cu; C to 1 Al"}, "after": {"eV_against_the_top_on_the_structures_mesh": -0.91, "parting_C1–C4_Å": 3.25, "bonded": "C to 1 Al and 1 Cu; C to 1 Al"}}, "at_the_top": {"bonds_to_the_slab_Å": {"C1–Cu(s)": [1.99], "C1–Al(s)": [2.06], "C4–Al(s)": [2.15]}, "own_bonds_Å": {"C1–H2": 1.1, "C1–H3": 1.09, "C4–H5": 1.1, "C4–H6": 1.09, "C4–H7": 1.1}, "bader_charge_e": -0.99, "bader_charges_e": {"C1": -0.67, "H2": 0.04, "H3": 0.04, "C4": -0.48, "H5": 0.02, "H6": 0.03, "H7": 0.03}, "work_function_eV": {"clean": 4.6, "with_it": 4.35}, "d_band_centre_of_the_bonded_atoms_when_clean_eV": -3.3, "largest_move_of_a_slab_atom_Å": 0.24, "wavenumbers_cm-1": "357i 82 82 114 219 332 456 526 584 643 742 872 1078 1320 1349 1402 2914 2962 3026 3060 3073", "structure_Å": "C1 0.00 0.00 1.43; H2 -0.87 -0.37 1.99; H3 0.88 0.02 2.08; C4 -0.03 2.31 2.08; H5 0.92 2.80 1.79; H6 0.10 1.78 3.03; H7 -0.86 3.02 2.16; Cu(s) 0.66 -0.75 -0.29; Al(s) -0.57 1.51 0.15"}}, "run_times": ["a search for a fragment's poses with the learned potential PET-MAD (79 atoms): 240 s on 16 vCPUs (AMD EPYC).", "a search for a step's saddles with the learned potential PET-MAD (79 atoms): 1,224 s on 16 vCPUs (AMD EPYC).", "rev-vdW-DF2 search for a saddle and its ends in our DFT code, with the learned potential PET-MAD choosing the steps, 2 runs (79 atoms): 462 to 496 s each on 16 vCPUs (AMD EPYC, Intel Xeon).", "rev-vdW-DF2 relaxation of a slab in our DFT code (72 atoms): 53 s on 16 vCPUs (Intel Xeon).", "rev-vdW-DF2 single point on a slab in our DFT code, with a search for lower electronic states, 3 runs (72 to 79 atoms): 18 to 276 s each on 16 vCPUs (AMD EPYC, Intel Xeon).", "r²SCAN+rVV10 single point on a slab in our DFT code, with a search for lower electronic states, 2 runs (72 to 79 atoms): 129 to 152 s each on 16 vCPUs (AMD EPYC, Intel Xeon).", "optB88-vdW single point on a slab in our DFT code, with a search for lower electronic states, 2 runs (72 to 79 atoms): 28 to 58 s each on 16 vCPUs (AMD EPYC, Intel Xeon).", "RPBE single point on a slab in our DFT code, with a search for lower electronic states, 2 runs (72 to 79 atoms): 21 to 57 s each on 16 vCPUs (AMD EPYC, Intel Xeon).", "searches for saddles and their ends with a learned potential, and not DFT (79 atoms): 19 s on one shared H100.", "rev-vdW-DF2 force constants of an adsorbate by finite differences in our DFT code, 2 runs (79 atoms): 243 to 468 s each on 16 vCPUs (Intel Xeon)."]}